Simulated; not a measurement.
{"formula": "PdSe2O5", "space_group": "C2/c", "property": "point defect", "of": {"defect": "interstitial O"}, "method": {"name": "r²SCAN+rVV10 supercell at one k-point, searched from several starting structures in PBEsol, corrected for its size, and set against HSE06's band edges", "program": "VASP 6.6.1, with our DFT code for the band edges and the permittivity, our DFT code for the search for higher spins, and pydefect 0.10.1 for the correction", "known_error": "This sort of defect wasn't checked systematically, but donors' levels deeper than 0.1 eV were 0.4 eV from measured ones on average, and anion vacancies' 0.6 eV; formation energies were 0.5 eV off for Schottky and Frenkel pairs, nearly all in halides, and a like calculation of neutral oxygen vacancies was 0.8 eV off."}, "notes": ["Charges from 0 to −2 were calculated, in a supercell of 80 atoms whose images lie 10.4 Å apart. There, at one mean-value k-point, away from Γ, VASP relaxed eleven defect structures with PBEsol, and then, with r²SCAN+rVV10, the best at each charge that the defect held. A relaxation stops, often at its first step in the second functional, once it is predicted to gain under 4 meV more in the first or 8 meV in the second, and that gain is counted. One that runs out of steps may have up to 50 meV left. The size correction (after Kumagai and Oba) uses a static permittivity of 5.7 to 8.3 by axis.", "The remaining notes are on the crystal's structure and ground state.", "In our tests on compounds of Rh, Ir, Pd, Pt or Au with oxygen or a halogen, the gap in r²SCAN+rVV10 was typically 30 to 50% narrower than HSE06's, which may itself be too wide."], "values": {"host_band_gap_eV": 2.85, "stable_charges": null, "transition_levels": [{"charges": "0/-1", "above_valence_band_eV": null, "below_conduction_band_eV": null}, {"charges": "-1/-2", "above_valence_band_eV": null, "below_conduction_band_eV": null}], "formation_energy_with_fermi_level_at_valence_band_top_eV": {"0": null, "-1": null, "-2": 5.79}, "formation_energy_with_fermi_level_in_mid_gap_eV": null, "growth_for_these_energies": {"chemical_potentials_from_elements_at_0_K_eV": {"O": -0.94}, "in_equilibrium_with": ["solid SeO₂ from the Materials Project", "solid PdSe from the Materials Project"]}, "unpaired_electrons": {"0": null, "-1": 1, "-2": 0}}, "structure": {"cell": {"a": 12.172, "b": 5.598, "c": 7.065, "beta": 107.59}, "sites": [["Pd", "4a", 0, 0, 0], ["Se", "8f", 0.1397, 0.4115, 0.3208], ["O", "4e", 0, 0.5509, 0.25], ["O", "8f", 0.1296, 0.2299, 0.1266], ["O", "8f", 0.1292, 0.2314, 0.5076]], "relaxed_in": "r²SCAN+rVV10", "starting_structure": "a measured one from the Crystallography Open Database"}, "ground_state": {"method": "r²SCAN+rVV10", "program": "our DFT code", "energy_above_hull_meV_per_atom": 0, "magnetic_order": "none"}, "notes_on_the_results": {"notes": ["Aligned by the mean electrostatic potential, HSE06's valence-band top lies 0.97 eV below r²SCAN+rVV10's, and its conduction-band bottom 0.70 eV above r²SCAN+rVV10's, whose gap is 1.19 eV with the supercell's settings. Unless it is said below, a deep level stays put while those edges move, so its depth changes by that edge's shift.", "At a charge of −2, it has 1 Se at 1.71 Å and 1 Pd at 2.00 Å, and one O atom has moved 1.1 Å away from it. At a charge of −1, with one unpaired electron and 42% of the atoms' spin on one Pd, it has 1 Se at 1.78 Å and 2 Pd at 1.99 to 2.35 Å, and 2 O atoms have moved 0.9 to 1.1 Å away from it. At a charge of 0, it has 1 Se at 1.83 Å and 2 Pd at 2.01 to 2.14 Å, and 2 O atoms have moved 0.7 to 0.8 Å away from it.", "By these energies the crystal can't form from O₂ at 1000 K and 1 bar (−1.10 eV for O), so the growth that needs the least of that gas is taken, whether or not it is the best. From its element at 0 K, whatever else that would form, it costs 0.94 eV less.", "Where a closed shell's last filled and first empty orbitals lay close in energy and were at least partly localised, our DFT code relaxed it in r²SCAN+rVV10 both without spin and as a triplet. For the charge of 0, where they lay 0.14 eV apart, the triplet was then relaxed in VASP too, and there it lies 0.92 eV higher than the closed shell once the spread carriers have moved with the band edges (0.05 eV lower before). So the spin at 0 is unsure in r²SCAN+rVV10. No state with opposed spins and no net moment was sought.", "No run was made at a positive charge, since the search stops where PBEsol shows no level of the defect's own for more holes, so such a state isn't ruled out.", "This method gives each carrier all of its band edge's move from r²SCAN to HSE06, or none of it, though a carrier may really take a part. Carriers that several atoms near the defect share are given none, which may leave the calculated state too low at a charge of 0 and −1. So the energy at a charge of 0 or −1 turns on that, and isn't settled. That leaves the list of stable charges, the formation energy in mid-gap and the levels (0/−1) and (−1/−2) unsettled.", "These numbers aren't settled, and are only for information. The charges that came out stable are 0, −1 and −2. With the Fermi level at the valence-band top, the formation energy came out at 3.15 eV at a charge of 0 and 4.08 eV at −1. In mid-gap the formation energy came out at 2.65 eV.", "Each charge's spin was chosen at a k-point that splits degenerate levels, and in PBEsol unless another came close there or a triplet was run as above, so a higher one may be the true one. Only its likeliest places were calculated, so a lower one may have been missed. Only the nearest neighbours are listed, so longer bonds may be left out. In such a compound of Pd, HSE06's gap may be too wide as well as too narrow, and the levels' depths err with it. The edges' error also passes into the formation energies of charged states, and of those with a shallow or localised carrier.", "At one or more charges, the potentials at the distant atoms, on which the correction for the supercell's size is aligned, disagree among themselves. So that correction is unusually uncertain there, and the values that it's likeliest to spoil aren't given."]}, "run_times": {"this_property": ["Our DFT code, r²SCAN single point, 2 runs (16 atoms): 14 s (48 k-points) and 14 s (200 k-points) on 4 vCPUs.", "Our DFT code, r²SCAN single point with band energies (16 atoms, 48 k-points, bands at 88 k-points): 10 s on 16 vCPUs (AMD EPYC).", "Our DFT code, r²SCAN single point with band energies, 2 runs (16 atoms): 13 s (48 k-points, bands at 26 k-points) and 14 s (108 k-points, bands at 4 k-points) on 4 vCPUs.", "Our DFT code, HSE06 single point with band energies (16 atoms, 75 k-points, bands at 2 k-points): 1.8 min on 16 vCPUs (AMD EPYC).", "Our DFT code, r²SCAN DFPT Γ-point phonons, permittivity and Born charges with their ground state (16 atoms, 120 k-points, further k-points of its own for the field's response): 1.9 min on 16 vCPUs (AMD EPYC).", "pydefect, finite-size charge corrections, 12 runs: 2 to 6 s each on 4 vCPUs (AMD EPYC), summing to 37 s.", "Our DFT code, r²SCAN+rVV10 relaxation of a supercell's atoms, to compare its spins, 2 runs (81 atoms, 1 k-point): 2.9 min (4 steps) and 36 min (spin-polarised, 10 steps) on 4 vCPUs (Intel Xeon).", "Its runs, timed or not, include those on the perfect crystal, and any on an element, but not those behind its hull of competing phases."]}}